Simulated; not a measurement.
{"formula": "LiNiOF2", "space_group": "P2_1/c", "property": "refractive index and optical absorption", "method": {"name": "r²SCAN+U by independent particles, moved to HSE06's gap, without excitons, local fields, phonons or spin–orbit coupling", "program": "dft", "known_error": "We have no test on magnets, and in our tests on 54 other crystals with direct gaps over 1.2 eV, it missed the refractive index measured below the gap by 3% on average."}, "notes": ["In a magnet one shift for all transitions is crude, and those within an ion's own shell, which colour many such crystals, are missing.", "Local fields, which are strong in an O–O pair, would lower the index most along its bond, and can halve the birefringence.", "The onsets share the error of HSE06's gap. In our tests on 44 magnetic insulators of 3d metals, HSE06 missed the measured gap, mostly an edge of absorption, by 0.7 eV on average, and was usually too wide.", "The remaining notes are on the crystal's structure and ground state.", "In our tests on five chlorides and bromides, the gap in r²SCAN with a U was up to 1.5 eV too narrow. We have tested no fluoride, whose gap may be several eV too narrow.", "r²SCAN+U can choose the wrong magnetic order, or give one to a crystal that really has none."], "structure": {"cell": {"a": 4.924, "b": 4.886, "c": 9.222, "beta": 120.21}, "sites": [["Li", "4e", 0.2244, 0.0357, 0.7582], ["Ni", "2a", 0, 0, 0], ["Ni", "2d", 0.5, 0, 0.5], ["O", "4e", 0.4381, 0.1022, 0.0375], ["F", "4e", 0.1429, 0.0835, 0.2462], ["F", "4e", 0.2292, 0.6414, 0.0856]], "relaxed_in": "r²SCAN+U (U = 2.4 eV on Ni)", "starting_structure": "a calculated one from the Alexandria database"}, "values": {"refractive_index_at_long_wavelengths": 1.63, "electronic_permittivity": 2.66, "refractive_index_at_589_nm": 1.65, "refractive_index_at_589_nm_by_polarisation": {"at 44° from c": 1.58, "at 14° from a": 1.68, "along b": 1.69}, "birefringence_at_long_wavelengths": 0.098, "birefringence_at_589_nm": 0.108, "abbe_number": 43, "onset_of_direct_absorption_at_1_per_μm_eV": 4.86, "onset_above_band_gap_eV": 0.09, "onset_of_direct_absorption_at_10_per_μm_eV": 5.2, "direct_absorption_at_589_nm_per_μm": 0, "efficiency_of_an_ideal_solar_cell_0.5_μm_thick_by_direct_absorption_percent": 0.0}, "ground_state": {"method": "r²SCAN+U", "program": "dft", "energy_above_hull_meV_per_atom": 121, "magnetic_order": "antiferromagnetic"}, "notes_on_the_results": {"notes": ["Every transition is moved up by 1.41 eV, which makes the least direct gap 4.83 eV, as in HSE06. The band gap in HSE06 is 4.77 eV, and without phonons nothing is absorbed between the two.", "The transition across r²SCAN+U's least direct gap is forbidden or nearly so: its Kane energy 2|p|²/m is under 0.01 eV. No transition at that point up to 3.0 eV higher has a mean Kane energy of 1 eV.", "Some polarisation reaches 1 per μm at 4.84 eV, and at 5.05 eV all of them do, a spread of 0.21 eV. The first polarisation lies at 29° from b and the last nearly perpendicular to the ab plane, 87° apart.", "Up to 12 eV, the mean ε₂, smoothed by 0.1 eV, has peaks of 1.2 at 5.4 eV, 1.1 at 8.0 eV and 1.8 at 10.0 eV."]}, "run_times": {"this_property": ["HSE06 single point with band energies (40 atoms, 18 k-points, bands at 7 k-points, spin-polarised): 75 s on 16 vCPUs (AMD EPYC).", "r²SCAN+U single point with independent-particle optics (40 atoms, 96 k-points, 48-point k-mesh for the optics, 299 bands, k·p interpolation between the k-points, spin-polarised): 3.3 min on 16 vCPUs (Intel Xeon).", "r²SCAN+U single point with independent-particle optics (40 atoms, 96 k-points, 1 k-point for the optics, 96 empty bands, spin-polarised): 2.7 min on 16 vCPUs (Intel Xeon).", "Together these used 1.9 vCPU-hours."]}}